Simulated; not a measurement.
{"formula": "CaAlSi", "space_group": "P-6m2", "property": "phonon-limited electrical resistivity", "method": {"name": "Harmonic phonons and their coupling to the electrons by linear response in r²SCAN, without spin–orbit coupling, and then the Boltzmann equation, whose result our own script scales to the converged plasma energy", "program": "dft", "known_error": "In our tests it gave 0.35 to 1.6 times the measured resistivities of 37 compounds, and typically 0.85 times."}, "notes": ["The mesh of phonons stands for a supercell 17 Å wide. The electrons' smearing of 0.4 eV, with which the phonons were calculated, can hide a weak charge-density wave. For the sums over the Fermi surface, the phonons and their coupling were interpolated onto a much denser mesh.", "The resistivity that is given without an axis is the inverse of the conductivity's mean over directions, the mean free path is a mean too, and the plasma energy a root mean square.", "In our tests on 20 superconductors, λ in r²SCAN was typically 1.5 times the value inferred from experiment."], "values": {"resistivity_300K_microohm_cm": 46, "resistivity_by_axis_300K_microohm_cm": {"a": 36, "c": 110}, "resistivity_rise_300K_percent_per_K": 0.35, "resistivity_77K_microohm_cm": 9.2, "resistivity_of_8nm_wire_along_best_of_three_axes_300K_microohm_cm": 51, "current_weighted_mean_free_path_300K_nm": 4.4, "drude_lifetime_300K_fs": 5.6, "electronic_thermal_conductivity_by_wiedemann_franz_300K_W_per_m_K": 16, "plasma_energy_eV": 4.3, "plasma_energy_by_axis_eV": {"a": 4.7, "c": 3.5}, "root_mean_square_fermi_speed_1e6_m_per_s": 0.71, "states_of_both_spins_at_fermi_level_per_eV_per_atom": 0.32, "electron_phonon_coupling_lambda": 0.85, "transport_electron_phonon_coupling": 0.78, "phonon_energy_below_which_half_of_the_transport_coupling_lies_meV": 8.2, "phonon_energy_below_which_half_of_the_resistivity_at_77K_lies_meV": 7.7}, "structure": {"cell": {"a": 4.193, "c": 4.396}, "sites": [["Ca", "1a", 0, 0, 0], ["Al", "1d", "1/3", "2/3", 0.5], ["Si", "1f", "2/3", "1/3", 0.5]], "relaxed_in": "r²SCAN", "starting_structure": "a calculated one from the Materials Project"}, "ground_state": {"method": "r²SCAN", "program": "dft", "energy_above_hull_meV_per_atom": 0, "magnetic_order": "none"}, "notes_on_the_results": {"notes": ["In μΩ cm, the resistivity is 1207 times the transport coupling, λ_tr, over the square of the plasma energy in eV, times 0.97 for how fully 300 K excites the phonons, and times 0.95 for the rest: the current favours the states that scatter least, and the bands change within kT of the Fermi level. The rise with temperature and the value at 77 K are by Ziman's formula, which at 77 K lay 10 to 80% above the full Boltzmann equation in our tests.", "The wire is a square one along a, the best of three directions at right angles, whose walls scatter every electron diffusely. Wires in other directions may differ: in our two tests on cubic metals, they gave up to 7% more in NiAl, and about twice as much in ReO₃.", "The mean free path isn't scaled to the converged plasma energy, and its convergence with the mesh for the Fermi surface wasn't checked. With an eighth of the points on the mesh for the Fermi surface, the resistivity comes out within 1%, and the wire's differs by 1%. The full mesh's density of states is within 3% of the converged one. There were 2 runs, in which the phonons' mesh, the k-points and the Fermi surface's mesh stood for supercells of the following widths. At 13, 38 and 101 Å, the softest phonons depended much on their interpolation, and λ was 0.86. The run at 17, 34 and 109 Å gave this result. Since another run had very soft or imaginary phonons, the crystal may be nearly unstable, and the result is rougher than usual."]}, "run_times": {"this_property": ["r²SCAN single point (3 atoms, 6×6×6 k-mesh): 4 s on 4 vCPUs (AMD EPYC).", "r²SCAN relaxation (3 atoms, 9×9×9 k-mesh, 4 steps): 8 s on 4 vCPUs (AMD EPYC).", "r²SCAN relaxation (3 atoms, 3,840 k-points, 4 steps): 8 s on 16 vCPUs (AMD EPYC).", "r²SCAN DFPT electron–phonon coupling with its ground state, Boltzmann resistivity and Eliashberg equations, 2 runs (3 atoms): 4.7 min (9×9×9 k-mesh, 3×3×3 q-mesh, 24×24×24 fine k- and q-mesh) and 7.3 min (8×8×8 k-mesh, 4×4×4 q-mesh, 26×26×26 fine k- and q-mesh) on 16 vCPUs.", "Together these used 3.2 vCPU-hours."]}}